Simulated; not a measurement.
{"formula": "Sr2SnO4", "space_group": "P4_2/ncm", "property": "vacancy", "of": {"defect": "O vacancy", "site": ["O", "4a", 0.75, 0.25, 0], "charge": 0}, "method": {"name": "r²SCAN supercell, relaxed in a fixed cell", "program": "dft", "known_error": "In 25 pure metals the vacancy's energy was 0.3 eV from the measured one on average and up to 1.1 eV off, and O's in twelve oxides 0.8 eV and up to 1.9; no alloy or metallic compound was checked, and of magnetic compounds only two oxides, whose O vacancies were 0.3 and 0.9 eV too high."}, "notes": ["It is in a supercell of 112 atoms that repeats every 11.5 Å.", "In the compound the chemical potential of O is at most its element's, and wherever it is lower, the vacancy costs less by as much.", "Only the neutral defect was calculated, though in a crystal with a gap a charged one may cost less.", "An element's sites are numbered in the order in which the structure lists them.", "The values leave out spin–orbit coupling.", "The remaining notes are on the crystal's structure and ground state.", "The gap in r²SCAN is typically 20 to 30% too narrow, by our tests."], "values": {"formation_energy_with_its_atom_put_in_its_element_eV": 4.72, "the_same_with_no_atom_moved_eV": 5.13, "element_as": "O₂ molecules", "change_of_net_moment_muB": 0.0}, "structure": {"origin_choice": 2, "cell": {"a": 5.772, "c": 12.503}, "sites": [["Sr", "8i", 0.0116, 0.0116, 0.1468], ["Sn", "4c", 0, 0, 0.5], ["O", "4a", 0.75, 0.25, 0], ["O", "4e", 0.25, 0.25, 0.4753], ["O", "8i", 0.0364, 0.0364, 0.6628]], "relaxed_in": "r²SCAN", "starting_structure": "a calculated one from the Materials Project"}, "ground_state": {"method": "r²SCAN", "program": "dft", "energy_above_hull_meV_per_atom": 0, "magnetic_order": "none"}, "notes_on_the_results": {"notes": ["Of the sites that DFT relaxed, the cheapest is O1.", "Relaxing moves the nearest atoms: 2 Sn by 0.22 Å inwards on average.", "The crystal's gap in r²SCAN is 3.62 eV, and the vacancy leaves 2.0 electrons in it, about 1.5 eV above the valence band.", "A learned potential (PET-OMat) gave DFT its first guesses, and found no other low minimum by pushing the atoms around this vacancy. Also relaxed: O2, 0.16 eV higher (its largest move is Sn's 0.20 Å and its highest filled level lies about 1.6 eV above the valence band); O3, 0.33 eV higher (its largest move is Sn's 0.27 Å and its highest filled level lies about 1.7 eV above the valence band)."]}, "run_times": {"this_property": ["The learned potential PET-OMat, relaxations of a supercell with a vacancy (111 atoms, 3 defect positions): 87 s on 16 vCPUs (AMD EPYC).", "r²SCAN relaxation in a fixed cell, 4 runs (4 k-points): from 37 s (112 atoms, 5 steps) to 51 s (111 atoms, 7 steps) on 16 vCPUs (AMD EPYC), summing to 2.9 min.", "r²SCAN single point, 10 runs (111 atoms): from 21 s (4 k-points) to 2.0 min (3×3×3 k-mesh) on 16 vCPUs (AMD EPYC), summing to 8.0 min.", "r²SCAN single point (28 atoms, 108 k-points): 26 s on 4 vCPUs (AMD EPYC).", "Together these used 3.3 vCPU-hours.", "Its runs, timed or not, include those on the perfect crystal, but not any shared ones behind its element's energy."]}}